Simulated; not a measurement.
{"formula": "MnFeBr6", "space_group": "C2/c", "property": "band gap", "method": {"name": "HSE06, without phonons or spin–orbit coupling", "program": "dft", "known_error": "In our tests on 44 magnetic insulators of 3d metals, HSE06 missed the measured gap, mostly an edge of absorption, by 0.7 eV on average, and was usually too wide."}, "notes": ["HSE06's band edges were sought on its k-mesh, at points where the ground state's bands lie at or near their edges, and where its own levels pointed to a narrower gap. So a place that symmetry doesn't fix is usually taken from those bands, and is only rough.", "HSE06 can hold up moments and open a false gap in a compound that is really a metal, as many with one d electron or a mixed valence are.", "Coordinates of k are in the reciprocal axes of the conventional cell.", "The remaining notes are on the crystal's structure and ground state.", "r²SCAN+U+rVV10 can choose the wrong magnetic order, or give one to a crystal that really has none."], "structure": {"cell": {"a": 6.601, "b": 10.952, "c": 12.263, "beta": 92.88}, "sites": [["Mn", "4e", 0, 0.1691, 0.25], ["Fe", "4e", 0, 0.5119, 0.25], ["Br", "8f", 0.146, 0.3342, 0.369], ["Br", "8f", 0.1708, 0.3412, 0.8752], ["Br", "8f", 0.1781, 0.0106, 0.3655]], "relaxed_in": "r²SCAN+U+rVV10 (U = 1.7 eV on Mn and 2.5 eV on Fe)", "starting_structure": "a calculated one, made by putting other elements into a structure from the Materials Project or the Crystallography Open Database and relaxing it with the learned potential PET-OMat"}, "values": {"band_gap_eV": 1.25, "gap_type": "direct", "valence_top_at": "near k = (0.25, 0.53, 0.25)", "conduction_bottom_at": "near k = (0.25, 0.53, 0.25)", "least_direct_gap_eV": 1.25, "sizes_of_the_largest_moments_within_atomic_spheres_μB": {"Fe": 4.02, "Mn": 3.98, "Br": 0.16}}, "ground_state": {"method": "r²SCAN+U+rVV10", "program": "dft", "energy_above_hull_meV_per_atom": 37, "band_gap_eV": 0.5, "magnetic_order": "antiferromagnetic"}, "notes_on_the_results": {"notes": ["The valence bands are as high at Γ, to within 0.01 eV.", "The conduction bands are as low at the zone-boundary point k = (0.5, 0.5, 0), to within 0.01 eV.", "The remaining notes are on the crystal's structure and ground state.", "The crystal's relaxation began in space group P-31c with 16 atoms in the primitive cell, and didn't keep that symmetry."]}, "run_times": {"this_property": ["HSE06 single point with band energies (16 atoms, 24 k-points, bands at 6 k-points, spin-polarised): 2.2 min on 16 vCPUs (Intel Xeon)."]}}